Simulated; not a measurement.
{"formula": "Rb2CaSn2Se4", "space_group": "C2/m", "property": "refractive index and optical absorption", "method": {"name": "r²SCAN+rVV10 by independent particles, moved to HSE06's gap, without excitons, local fields, phonons or spin–orbit coupling", "program": "dft", "known_error": "In our tests on 54 crystals with direct gaps over 1.2 eV, it missed the refractive index measured below the gap by 3% on average, while Abbe numbers were about a quarter too high, and absorption near the edge was often only half the measured."}, "notes": ["The onsets share the error of HSE06's gap. In our tests on 150 semiconductors to which it gave 1 to 4 eV, HSE06 missed the measured gap by 0.3 eV on average, and was up to about 1 eV too narrow in ionic ones."], "caution": "The crystal's structure or ground state is in some doubt; see the notes after the results.", "structure": {"cell": {"a": 17.512, "b": 4.166, "c": 8.73, "beta": 118.1}, "sites": [["Rb", "4i", 0.1149, 0, 0.545], ["Ca", "2a", 0, 0, 0], ["Sn", "4i", 0.3036, 0, 0.9471], ["Se", "4i", 0.1858, 0, 0.2506], ["Se", "4i", 0.462, 0, 0.2039]], "relaxed_in": "r²SCAN+rVV10", "starting_structure": "a calculated one from the Alexandria database"}, "values": {"refractive_index_at_long_wavelengths": 2.72, "electronic_permittivity": 7.46, "refractive_index_at_589_nm": 3.53, "refractive_index_at_589_nm_by_polarisation": {"at 28° from c": 2.52, "at 56° from a": 2.63, "along b": 5.44}, "birefringence_at_long_wavelengths": 0.628, "birefringence_at_589_nm": 2.919, "abbe_number": null, "onset_of_direct_absorption_at_1_per_μm_eV": 1.32, "onset_above_band_gap_eV": 0.13, "onset_of_direct_absorption_at_10_per_μm_eV": 2.05, "direct_absorption_at_589_nm_per_μm": 20, "efficiency_of_an_ideal_solar_cell_0.5_μm_thick_by_direct_absorption_percent": 28.2}, "ground_state": {"method": "r²SCAN+rVV10", "program": "dft", "energy_above_hull_meV_per_atom": 17, "magnetic_order": "none"}, "notes_on_the_results": {"notes": ["Every transition is moved up by 0.23 eV, which makes the least direct gap 1.26 eV, as in HSE06. The band gap in HSE06 is 1.19 eV, and without phonons nothing is absorbed between the two.", "The transition across r²SCAN+rVV10's least direct gap, at Γ, is weak: its Kane energy 2|p|²/m is 0.60 eV, as a mean over polarisations. The first transition at that point whose mean Kane energy is 1 eV or more lies 1.31 eV higher.", "Some polarisation reaches 1 per μm at 1.27 eV, and at 2.82 eV all of them do, a spread of 1.56 eV. The first polarisation lies at 29° from c and the last at 57° from c, 85° apart.", "Up to 8 eV, the mean ε₂, smoothed by 0.1 eV, has peaks of 6.9 at 2.2 eV, 8.3 at 4.5 eV and 7.9 at 5.3 eV.", "Light of 589 nm lies above the direct gap, so the index there is the real part of a complex one, which we haven't tested and which can change fast with the wavelength. The mean index doesn't rise from 656 nm to 486, where it is 3.16 and 2.74, so it has no Abbe number.", "The mean indices, the absorption, its onsets and the efficiency are from n and k averaged over the three principal polarisations, whose permittivities are the eigenvalues of the complex tensor. The electronic permittivity is the mean of those eigenvalues in the static limit, and so needn't be the mean index squared. At 589 nm the three polarisations have indices of 2.52, 2.63 and 5.44, and coefficients 4πk/λ of 12, 0.67 and 46 per μm. The onsets that are given for single polarisations are for linear ones, which needn't be these. Where the polarisations differ much, a real film or powder can be far from their mean, depending on its grains' size and orientation.", "Sunlight (AM1.5G) offers 40.3 mA/cm² above the band gap of 1.19 eV, of which a film 500 nm thick on a mirror, with no reflection at its front, absorbs 34.2 by direct transitions. With only the radiative loss of a perfect absorber with that gap, a film's efficiency would be 28.2%.", "The remaining notes are on the crystal's structure and ground state.", "At its size, the gap in r²SCAN+rVV10 is typically 20 to 40% too narrow, by our tests, and can be under half the real one."]}, "run_times": {"this_property": ["HSE06 single point with band energies (9 atoms, 60 k-points, bands at 4 k-points): 79 s on 16 vCPUs (Intel Xeon).", "r²SCAN+rVV10 single point with independent-particle optics (9 atoms, 64 k-points, 32-point k-mesh for the optics, 115 bands, k·p interpolation between the k-points): 87 s on 4 vCPUs (Intel Xeon).", "r²SCAN+rVV10 single point with independent-particle optics (9 atoms, 64 k-points, 1 k-point for the optics, 20 empty bands): 46 s on 4 vCPUs (Intel Xeon).", "Together these used 30 vCPU-minutes."]}}